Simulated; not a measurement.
{"formula": "BeH2Br2", "space_group": "C2/c", "property": "spin–orbit splittings at the band edges", "method": {"name": "r²SCAN with spin–orbit coupling", "program": "dft", "known_error": "In our tests on 11 semiconductors with no atom heavier than tellurium, r²SCAN's split-off energies were typically 5% under the measured ones (in Carrier and Wei, arXiv:cond-mat/0403409), while its gaps are usually too narrow, and its spin splittings have had only one test against measurement (Sakano et al., arXiv:1205.3005)."}, "notes": ["The bands, and so the gap, were made self-consistent with spin–orbit coupling, with no atom moved.", "The crystal has an inversion, which with time reversal keeps every level twofold, so no band's spins are split.", "Coordinates of k are in the reciprocal axes of the conventional cell.", "The remaining notes are on the crystal's structure and ground state.", "The crystal's structure is within 0.1 Å of space group P4_2/mmc.", "The gap in r²SCAN+rVV10 is typically 20 to 30% too narrow, by our tests."], "structure": {"cell": {"a": 5.033, "b": 5.032, "c": 14.566, "beta": 90.08}, "sites": [["Be", "4e", 0, 0.0009, 0.25], ["H", "8f", 0.1983, 0.3024, 0.9975], ["Br", "8f", 0.2496, 0.249, 0.6601]], "relaxed_in": "r²SCAN+rVV10", "starting_structure": "a calculated one from the Alexandria database"}, "values": {"r²SCAN_gap_without_the_coupling_eV": 4.94, "r²SCAN_gap_with_the_coupling_eV": 4.93, "valence_top_at": "zone-boundary point k = (0.5, 0.5, 0)", "conduction_bottom_at": "near k = (0, 0, 0.42)", "valence_spin_splitting_meV": 0, "valence_spin_splitting_coefficient_α_eV_Å": 0, "conduction_spin_splitting_meV": 0, "conduction_spin_splitting_coefficient_α_eV_Å": 0}, "ground_state": {"method": "r²SCAN+rVV10", "program": "dft", "energy_above_hull_meV_per_atom": 19, "magnetic_order": "none"}, "notes_on_the_results": {"notes": ["Without the coupling, neither edge is a threefold level that lies clear of the other bands, so no split-off energy is given."]}, "run_times": {"this_property": ["r²SCAN single point, 2 runs (10 atoms): 5 s (50 k-points) and 15 s (256 k-points) on 4 vCPUs (Intel Xeon).", "r²SCAN single point with band energies, 3 runs (10 atoms, 50 k-points): from 6 s (bands at 17 k-points) to 15 s (bands at 78 k-points) on 4 vCPUs (Intel Xeon), summing to 29 s.", "r²SCAN+SOC single point with band energies (10 atoms, 50 k-points, with a search for the band edges over many further k-points): 13 s on 16 vCPUs (Intel Xeon).", "Together these used 6.7 vCPU-minutes."]}}